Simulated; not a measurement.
{"formula": "AgFeBr4", "space_group": "P-42c", "property": "magnetic ground state among collinear orders", "method": {"name": "r²SCAN+U+rVV10 (U = 2.5 eV on Fe)", "program": "dft", "known_error": "On oxides and halides with a U in our tests, it told rightly whether a magnet has a net moment or is an antiferromagnet in 158 of 184, missed measured ordered moments by 0.3 μB on average, and gave an order to 10 of 11 that really have none. Its competing phases and elements may have used any of our builds. Put on one zero, their energies agreed within 0.13 meV per atom in nine of ten, but about one magnetic run in fifty ended in another state."}, "notes": ["The moments are spins alone, and a site's is that within a sphere whose radius is about 0.4 of its atom's shortest bond.", "In our tests on five chlorides and bromides, the gap in r²SCAN with a U was up to 1.5 eV too narrow."], "caution": "Some of these results are doubtful; see the notes after them.", "structure": {"cell": {"a": 5.794, "c": 11.199}, "sites": [["Ag", "2e", 0, 0, 0], ["Fe", "2b", 0.5, 0, 0.25], ["Br", "8n", 0.2568, 0.2769, 0.6334]], "relaxed_in": "r²SCAN+U+rVV10 (U = 2.5 eV on Fe)", "starting_structure": "a calculated one from the Alexandria database"}, "values": {"magnetic_order": "antiferromagnetic", "kind_of_order_is_decided_in_this_method": true, "net_moment_μB_per_formula_unit": 0.0, "site_moments_μB": {"Fe": [3.88, -3.88], "Br": [0.12, -0.12]}, "list_of_orders": [{"order": "the ground state's order (spins opposed in none of the Fe–Fe pairs at 5.79 Å and all at 6.94 Å)", "energy_meV_per_magnetic_atom": -8.6}, {"order": "spins opposed in half of the Fe–Fe pairs at 5.79 Å and half at 6.94 Å", "energy_meV_per_magnetic_atom": -8.2}, {"order": "spins opposed in all of the Fe–Fe pairs at 5.79 Å and half at 6.94 Å", "energy_meV_per_magnetic_atom": -7.3}, {"order": "spins opposed in none of the Fe–Fe pairs at 5.79 Å and half at 6.94 Å", "energy_meV_per_magnetic_atom": -4.2}, {"order": "parallel spins", "energy_meV_per_magnetic_atom": 0}]}, "ground_state": {"method": "r²SCAN+U+rVV10", "program": "dft", "energy_above_hull_meV_per_atom": 40}, "notes_on_the_results": {"notes": ["By their coarse meshes of k-points, the list's energies can be several meV off.", "Another structure of this formula, one from the Materials Project in space group P2_1/c, lies 15 meV per atom below the crystal.", "Spins are parallel out to 5.79 Å, and opposed in all of the Fe–Fe pairs at 6.94 Å and in none at 8.19 Å. The spins form alternating (001) layers, 5.6 Å apart.", "This is the lowest state found from seven collinear starts. The list's distances and energies, per Fe, are from rougher runs with fewer k-points, on the structure relaxed from parallel spins. With the full k-points, and relaxed only where that promised a gain, this state lies 8.2 meV per Fe below parallel spins. Relaxing this order promised next to no gain, so its structure is the one to which the parallel start relaxed. The list leaves out the state without moments, which lies at +3572."]}}